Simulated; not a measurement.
{"formula": "Ti2FeNiPt2Ga2", "space_group": "P-4m2", "property": "magnetic ground state among collinear orders", "method": {"name": "r²SCAN", "program": "dft", "known_error": "On metals of V to Ni other than oxides and halides in our tests, it told rightly whether a magnet has a net moment or is an antiferromagnet in 82 of 96, made strong magnets' net moments 14% too large on average, and gave moments to 13 of 22 that have no magnetic order. Its competing phases and elements may have used any of our builds. Put on one zero, their energies agreed within 0.13 meV per atom in nine of ten, but about one magnetic run in fifty ended in another state."}, "notes": ["The moments are spins alone, and a site's is that within a sphere whose radius is about 0.4 of its atom's shortest bond.", "A label such as Pt2 counts that element's sites, in the structure's order.", "The values with spin–orbit coupling rest on a further run, with no atom moved and the spins started along c. All the others leave it out.", "r²SCAN puts the magnetic metals Cr, Fe and Co too low in energy beside many of their compounds, so one that has been made can seem unstable, most of all where that element is among its competing phases.", "Plain r²SCAN's moments in the antiferromagnetic metals that we tested were about right where the measured ones are large, but 1 to 2 μB too high where those are about 2 μB or less. Plain r²SCAN also gives moments, small or large, to many metals that have no magnetic order."], "caution": "Some of these results are doubtful; see the notes after them.", "structure": {"cell": {"a": 4.284, "c": 6.088}, "sites": [["Ti", "2g", 0, 0.5, 0.2504], ["Fe", "1a", 0, 0, 0], ["Ni", "1c", 0.5, 0.5, 0.5], ["Pt", "1b", 0.5, 0.5, 0], ["Pt", "1d", 0, 0, 0.5], ["Ga", "2g", 0, 0.5, 0.7498]], "relaxed_in": "r²SCAN", "starting_structure": "a calculated one from the Open Quantum Materials Database"}, "values": {"magnetic_order": "antiferromagnetic", "kind_of_order_is_decided_in_this_method": true, "net_moment_μB_per_formula_unit": 0.0, "site_moments_μB": {"Fe": [2.3, -2.3], "Pt2": [0.05, -0.05]}, "with_spin_orbit": {"sizes_of_spin_moments_μB": {"Fe": 2.3}}, "without_it_on_the_same_k_points": {"sizes_of_spin_moments_μB": {"Fe": 2.3}}, "list_of_orders": [{"order": "the ground state's order (spins opposed in all of the Fe–Fe pairs at 4.27 Å and none at 6.13 Å)", "energy_meV_per_magnetic_atom": -60}, {"order": "spins opposed in all of the Fe–Fe pairs at 4.27 Å and all at 6.13 Å", "energy_meV_per_magnetic_atom": -19.8}, {"order": "parallel spins", "energy_meV_per_magnetic_atom": 0}, {"order": "spins opposed in none of the Fe–Fe pairs at 4.27 Å and all at 6.13 Å", "energy_meV_per_magnetic_atom": 38}]}, "ground_state": {"method": "r²SCAN", "program": "dft", "energy_above_hull_meV_per_atom": 43}, "notes_on_the_results": {"notes": ["By their coarse meshes of k-points, the list's energies can be several meV off.", "Spins are opposed in all of the Fe–Fe pairs at 4.28 Å and in none at 6.06 Å. The spins form alternating (110) layers, 3.0 Å apart.", "This is the lowest state found from 11 collinear starts. The list's distances and energies, per Fe, are from rougher runs with fewer k-points, on the structure relaxed from parallel spins. With the two compared states relaxed and with the full k-points, this state lies 63 meV per Fe below parallel spins. The list leaves out further states, from +45 up."]}}